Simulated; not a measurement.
{"series": "WOCl2* → WCl2* + O*, on the clean faces of conductors", "what_changes": "the face", "about": "These values are gathered from the members' own records, and the series may have further members that aren't given here. A pair of members is compared in the methods that have both. The methods disagree on it if two put it in opposite orders, each by more than any stated margin, and it's otherwise too close to tell if one is within that margin. Signs are counted likewise. A percentage is null where the mean size is within the margin. Agreement between methods doesn't show that they're right.", "quantities": [{"quantity": "the reaction's energy, in eV", "methods_and_checks": ["Plane-wave PAW DFT. rev-vdW-DF2 made the structures and vibrations, from starts that learned potentials proposed, and r²SCAN+rVV10, optB88-vdW and RPBE are single points on those structures. optB88-vdW is close kin to rev-vdW-DF2, so their agreement shows little, and RPBE has no dispersion, so it binds large fragments too weakly. A star marks what is adsorbed. Each fragment is alone in its cell on a clean face, where a film that grows is crowded and rough. Energies are electronic, with no zero-point energy unless they say so. Against 9 binding energies of H, O and small molecules on Ru, Rh and Ir, derived from measurements, the mean absolute error was 0.33 eV (29% of the mean size) in rev-vdW-DF2, 0.49 (43%) in r²SCAN+rVV10, 0.33 (29%) in optB88-vdW and 0.29 (25%) in RPBE. In rev-vdW-DF2, all of them were too strong. RPBE's error is mostly that of NH₃ and two alkanes, which it binds too weakly or not at all. In rev-vdW-DF2, 7 differences between them of over 0.2 eV (0.61 on average) were 25% off, and 100% had the right sign. So rev-vdW-DF2 missed our pass mark (0.2 eV and 25%, with differences under 50% off and 85% right in sign). Trends between faces are barely tested. No measured case had a halogen, a precursor or a large ligand, or was on Mo or a compound. In all 26 whole reactions that were checked against tabulated enthalpies (of metal halides, carbonyls and RuO₄), all four methods put the way from the gaseous precursor to the film too far uphill, by a mean 1.6 to 1.9 eV a molecule (47% to 57% of the mean size). Their spread doesn't show this error, and how it's shared among the steps is unknown."], "members": [{"member": "W(110)", "rev-vdW-DF2": -0.92, "r²SCAN+rVV10": -0.95, "optB88-vdW": -0.89, "RPBE": -0.72}, {"member": "tetragonal WSi₂(112)", "note": "O* moves distant atoms of the slab by up to 0.49 Å, so its energy may include a change of the face itself.", "rev-vdW-DF2": -0.58, "r²SCAN+rVV10": -0.64, "optB88-vdW": -0.6, "RPBE": -0.73}], "agreement": {"margin": 0.05, "all methods but RPBE": {"on_each_member's_sign": {"agree": 2, "disagree": 0}, "on_each_pair's_order": {"agree": 1, "disagree": 0}}, "all methods": {"on_each_member's_sign": {"agree": 2, "disagree": 0}, "on_each_pair's_order": {"agree": 0, "disagree": 0, "too_close_to_tell": 1}}, "r²SCAN+rVV10 against rev-vdW-DF2": {"on_each_member's_sign": {"agree": 2, "disagree": 0}, "on_each_pair's_order": {"agree": 1, "disagree": 0}, "mean_difference": -0.045, "mean_absolute_difference_as_percent_of_the_mean_size": 6.0, "mean_absolute_difference_in_changes_between_members_as_percent_of_their_mean_size": 8.8}, "optB88-vdW against rev-vdW-DF2": {"on_each_member's_sign": {"agree": 2, "disagree": 0}, "on_each_pair's_order": {"agree": 1, "disagree": 0}, "mean_difference": 0.005, "mean_absolute_difference_as_percent_of_the_mean_size": 3.3, "mean_absolute_difference_in_changes_between_members_as_percent_of_their_mean_size": 14.7}, "RPBE against rev-vdW-DF2": {"on_each_member's_sign": {"agree": 2, "disagree": 0}, "on_each_pair's_order": {"agree": 0, "disagree": 0, "too_close_to_tell": 1}, "mean_difference": 0.025, "mean_absolute_difference_as_percent_of_the_mean_size": 23.3, "mean_absolute_difference_in_changes_between_members_as_percent_of_their_mean_size": 102.9}}}, {"quantity": "the barrier, as the rise from the reactants to the highest of them, the top and the products, in eV", "methods_and_checks": ["Plane-wave PAW DFT. rev-vdW-DF2 made the structures and vibrations, from starts that learned potentials proposed, and r²SCAN+rVV10, optB88-vdW and RPBE are single points on those structures. optB88-vdW is close kin to rev-vdW-DF2, so their agreement shows little, and RPBE has no dispersion, so it binds large fragments too weakly. A star marks what is adsorbed. Each fragment is alone in its cell on a clean face, where a film that grows is crowded and rough. Energies are electronic, with no zero-point energy unless they say so. Against 15 barriers of small molecules on Ru, Rh, Ir and NiAl, derived from measurements (three are those of functionals that match molecular beams, one of them RPBE), the mean absolute error was 0.41 eV (46% of the mean size) in rev-vdW-DF2, 0.50 (55%) in r²SCAN+rVV10, 0.35 (39%) in optB88-vdW and 0.16 (18%) in RPBE. On average rev-vdW-DF2 put the 7 from the gas 0.56 eV (77%) too low, the 5 splittings on the surface 0.29 eV (31%) too low and the 3 recombinations 0.28 eV (22%) too high. In rev-vdW-DF2, 29 differences between them of over 0.2 eV (0.87 on average) were 58% off, and 86% had the right sign. So rev-vdW-DF2 missed our pass mark (0.2 eV and 25%, with differences under 50% off and 85% right in sign). RPBE met it. Trends between faces are barely tested. No measured case had a halogen, a precursor or a large ligand, or was on Mo or a silicide. In all 26 whole reactions that were checked against tabulated enthalpies (of metal halides, carbonyls and RuO₄), all four methods put the way from the gaseous precursor to the film too far uphill, by a mean 1.6 to 1.9 eV a molecule (47% to 57% of the mean size). Their spread doesn't show this error, and how it's shared among the steps is unknown."], "members": [{"member": "W(110)", "note": "On the lowest proposed path DFT found no saddle, and its start relaxed straight to the products. ", "rev-vdW-DF2": 0.34, "r²SCAN+rVV10": 0.29, "optB88-vdW": 0.36, "RPBE": 0.48}, {"member": "tetragonal WSi₂(112)", "note": "O* moves distant atoms of the slab by up to 0.49 Å, so its energy may include a change of the face itself.", "rev-vdW-DF2": 0.58, "r²SCAN+rVV10": 0.69, "optB88-vdW": 0.6, "RPBE": 0.61}], "agreement": {"margin": 0.05, "all methods but RPBE": {"on_each_member's_sign": {"agree": 2, "disagree": 0}, "on_each_pair's_order": {"agree": 1, "disagree": 0}}, "all methods": {"on_each_member's_sign": {"agree": 2, "disagree": 0}, "on_each_pair's_order": {"agree": 1, "disagree": 0}}, "r²SCAN+rVV10 against rev-vdW-DF2": {"on_each_member's_sign": {"agree": 2, "disagree": 0}, "on_each_pair's_order": {"agree": 1, "disagree": 0}, "mean_difference": 0.03, "mean_absolute_difference_as_percent_of_the_mean_size": 17.4, "mean_absolute_difference_in_changes_between_members_as_percent_of_their_mean_size": 66.7}, "optB88-vdW against rev-vdW-DF2": {"on_each_member's_sign": {"agree": 2, "disagree": 0}, "on_each_pair's_order": {"agree": 1, "disagree": 0}, "mean_difference": 0.02, "mean_absolute_difference_as_percent_of_the_mean_size": 4.3, "mean_absolute_difference_in_changes_between_members_as_percent_of_their_mean_size": 0.0}, "RPBE against rev-vdW-DF2": {"on_each_member's_sign": {"agree": 2, "disagree": 0}, "on_each_pair's_order": {"agree": 1, "disagree": 0}, "mean_difference": 0.085, "mean_absolute_difference_as_percent_of_the_mean_size": 18.5, "mean_absolute_difference_in_changes_between_members_as_percent_of_their_mean_size": 45.8}}}]}